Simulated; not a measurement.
{"formula": "Tl2VHCl6", "space_group": "P2_1/c", "property": "refractive index and optical absorption", "method": {"name": "r²SCAN+U+rVV10 by independent particles, moved to HSE06's gap, without excitons, local fields, phonons or spin–orbit coupling", "program": "dft", "known_error": "We have no test on magnets, and in our tests on 54 other crystals with direct gaps over 1.2 eV, it missed the refractive index measured below the gap by 3% on average."}, "notes": ["In a magnet one shift for all transitions is crude, and those within an ion's own shell, which colour many such crystals, are missing. If p, d or f levels of Tl form a band edge, spin–orbit coupling mixes them, which can brighten a weak or forbidden transition, though not one that parity forbids, and can shrink the spread between polarisations.", "The onsets share the error of HSE06's gap. In our tests on 44 magnetic insulators of 3d metals, HSE06 missed the measured gap, mostly an edge of absorption, by 0.7 eV on average, and was usually too wide.", "Coordinates of k are in the reciprocal axes of the conventional cell.", "The remaining notes are on the crystal's structure and ground state.", "In our tests on five chlorides and bromides, the gap in r²SCAN with a U was up to 1.5 eV too narrow.", "r²SCAN+U+rVV10 can choose the wrong magnetic order, or give one to a crystal that really has none."], "caution": "The crystal's structure or ground state is in some doubt; see the notes after the results.", "values": {"refractive_index_at_long_wavelengths": 1.96, "electronic_permittivity": 3.82, "refractive_index_at_589_nm": 2.04, "refractive_index_at_589_nm_by_polarisation": {"at 32° from a": 1.9, "along b": 2.04, "at 55° from c": 2.17}, "birefringence_at_long_wavelengths": 0.196, "birefringence_at_589_nm": 0.269, "abbe_number": null, "onset_of_direct_absorption_at_1_per_μm_eV": 2.58, "onset_above_band_gap_eV": 0.07, "onset_of_direct_absorption_at_10_per_μm_eV": 3.24, "direct_absorption_at_589_nm_per_μm": 0, "efficiency_of_an_ideal_solar_cell_0.5_μm_thick_by_direct_absorption_percent": 9.7}, "structure": {"cell": {"a": 6.26, "b": 10.401, "c": 8.528, "beta": 112.72}, "sites": [["Tl", "4e", 0.4852, 0.2148, 0.6136], ["V", "2a", 0, 0, 0], ["H", "2b", 0.5, 0, 0], ["Cl", "4e", 0.11, 0.7192, 0.5338], ["Cl", "4e", 0.2675, 0.0382, 0.8549], ["Cl", "4e", 0.2864, 0.0502, 0.2693]], "relaxed_in": "r²SCAN+U+rVV10 (U = 1 eV on V)", "starting_structure": "a calculated one from the Alexandria database"}, "ground_state": {"method": "r²SCAN+U+rVV10", "program": "dft", "energy_above_hull_meV_per_atom": 29, "magnetic_order": "ferromagnetic", "kind_of_order_is_decided_in_this_method": false}, "notes_on_the_results": {"notes": ["Every transition is moved up by 1.15 eV, which makes the least direct gap 2.57 eV, as in HSE06. The band gap in HSE06 is 2.52 eV, and without phonons nothing is absorbed between the two.", "The transition across r²SCAN+U+rVV10's least direct gap, at a point near k = (0.41, 0, −0.3), is weak: its Kane energy 2|p|²/m is 0.02 eV, as a mean over polarisations. The first transition at that point whose mean Kane energy is 1 eV or more lies 1.90 eV higher.", "Some polarisation reaches 1 per μm at 2.57 eV, and at 2.75 eV all of them do, a spread of 0.18 eV. The first polarisation lies at 53° from a and the last at 32° from c, 88° apart.", "Up to 10 eV, the mean ε₂, smoothed by 0.1 eV, has peaks of 0.53 at 2.8 eV, 1.4 at 3.3 eV, 1.5 at 4.5 eV and 5.6 at 7.7 eV.", "The mean index rises by 0.1459 from 656 to 486 nm, for an Abbe number of 7.1, which doesn't count, since the crystal absorbs at or near those wavelengths.", "Sunlight (AM1.5G) offers 6.0 mA/cm² above the band gap of 2.52 eV, of which a film 500 nm thick on a mirror, with no reflection at its front, absorbs 4.8 by direct transitions. With only the radiative loss of a perfect absorber with that gap, a film's efficiency would be 9.7%.", "The remaining notes are on the crystal's structure and ground state.", "The crystal's relaxation moved far from the starting structure.", "The magnetic order is undecided, since the lowest states are too close to rank with confidence.", "The gap depends on the order: in r²SCAN+U+rVV10 and on the same k-points, another state, with opposed spins and no net moment, has a gap that is 0.09 eV wider."]}, "run_times": {"this_property": ["HSE06 single point with band energies (20 atoms, 20 k-points, bands at 7 k-points, spin-polarised): 88 s on 16 vCPUs (Intel Xeon).", "r²SCAN+U+rVV10 single point with independent-particle optics (20 atoms, 96 k-points, 187 bands, k·p interpolation between the k-points, spin-polarised): 1.7 min on 16 vCPUs (Intel Xeon).", "r²SCAN+U+rVV10 single point with independent-particle optics (20 atoms, 96 k-points, 1 k-point for the optics, 41 empty bands, spin-polarised): 3.4 min on 16 vCPUs (Intel Xeon).", "Together these used 1.7 vCPU-hours."]}}